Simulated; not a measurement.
{"formula": "Sm2CoScO6", "space_group": "P2_1/c", "property": "point defect", "of": {"defect": "Sc on Sm's site"}, "method": {"name": "r²SCAN supercell at one k-point, searched from several starting structures in PBEsol, relaxed in VASP, given its energies by single points in our DFT code, corrected for its size, and set against HSE06's band edges", "program": "VASP 6.6.1 for the supercells' structures, with our DFT code for their energies, our DFT code for the band edges and the permittivity, and pydefect 0.10.1 for the correction", "known_error": "This sort of defect wasn't checked systematically, but donors' levels deeper than 0.1 eV were 0.4 eV from measured ones on average, and anion vacancies' 0.6 eV; formation energies were 0.5 eV off for Schottky and Frenkel pairs, nearly all in halides, and a like calculation of neutral oxygen vacancies was 0.8 eV off. All those tests but the oxygen vacancies' had VASP's energies for the supercells, and not our DFT code's. The cells weren't relaxed again in our DFT code, which would usually change the energies only slightly."}, "notes": ["Charges from +2 to −2 were calculated, in a supercell of 80 atoms whose images lie 10.8 Å apart. There, at one mean-value k-point, away from Γ, VASP relaxed 15 defect structures with PBEsol, and then, with r²SCAN, the best at each charge that the defect held. A relaxation stops, often at its first step in the second functional, once it is predicted to gain under 4 meV more in the first or 8 meV in the second, and that gain is counted. One that runs out of steps may have up to 50 meV left. The size correction (after Kumagai and Oba) uses a static permittivity of 17.7 to 19.8 by axis.", "Aligned by the mean electrostatic potential, HSE06's valence-band top lies 1.56 eV below r²SCAN's, and its conduction-band bottom 0.74 eV above r²SCAN's, whose gap is 2.01 eV with the supercell's settings. The 4f electrons of Sm are held in the core, so any band edge, level or trapping that they would bring is left out. Unless it is said below, a deep level stays put while those edges move, so its depth changes by that edge's shift.", "Where Sc has a partly filled d or f shell, its levels are less sure, since r²SCAN misplaces such a shell.", "O₂ is taken as no richer than at 1000 K and 1 bar, and all else is at 0 K.", "The remaining notes are on the crystal's structure and ground state.", "Sm is calculated as trivalent, with its 4f electrons held in the core, so their moment and levels are left out. Its PAW file is pslibrary's, regenerated with an added f projector that was set by agreement with VASP.", "Sm's empty 4f level may really lie below the conduction band, and narrow the gap.", "The gap in r²SCAN is usually too narrow, unless a real 4f level lies inside it."], "caution": "Some of these results are doubtful; see the notes after them.", "structure": {"cell": {"a": 5.378, "b": 5.567, "c": 9.348, "beta": 124.58}, "sites": [["Sm", "4e", 0.2346, 0.0569, 0.7495], ["Co", "2a", 0, 0, 0], ["Sc", "2d", 0.5, 0, 0.5], ["O", "4e", 0.143, 0.2135, 0.4504], ["O", "4e", 0.2396, 0.6965, 0.4523], ["O", "4e", 0.3322, 0.0264, 0.2398]], "relaxed_in": "r²SCAN", "starting_structure": "a calculated one from the Alexandria database"}, "values": {"host_band_gap_eV": 4.3, "stable_charges": [0], "transition_levels": [], "formation_energy_with_fermi_level_at_valence_band_top_eV": {"0": 1.01}, "formation_energy_with_fermi_level_in_mid_gap_eV": 1.01, "growth_for_these_energies": {"favours_the_defect": "most", "chemical_potentials_from_elements_at_0_K_eV": {"Sc": -7.99, "Sm": -7.83}, "in_equilibrium_with": ["the phases into which the crystal would decompose, in its place", "solid SmScO₃ from the Materials Project", "solid Sc₂O₃ from the Materials Project"]}, "opposite_growth": {"chemical_potentials_from_elements_at_0_K_eV": {"Sc": -6.63, "Sm": -6.15}, "in_equilibrium_with": ["the phases into which the crystal would decompose, in its place", "solid SmScO₃ from the Materials Project", "solid Sm₂O₃ from the Materials Project"], "adds_to_formation_energy_eV": 0.32}}, "ground_state": {"method": "r²SCAN", "program": "our DFT code", "energy_above_hull_meV_per_atom": 9, "magnetic_order_without_4f_moments": "none"}, "notes_on_the_results": {"notes": ["The formation energies and levels are from single points in our DFT code with r²SCAN, at the same k-point, on the structures that VASP relaxed: the perfect cell's and the defect's at a charge of 0, and also as the trapped hole distorts it. The elements' energies are our DFT code's too, as the chemical potentials are. The structures, the spins, the orbitals that decide which states count and the relaxation that follows a capture are VASP's. So are r²SCAN's own gap and band edges above, and the energy by which the perfect crystal traps a carrier, which therefore compares only roughly with the energies here. Our DFT code holds the 4f electrons of Sm in the core too, with an f projector that was set by agreement with VASP.", "At a charge of 0, it has 8 O at 2.14 to 2.82 Å, where Sm had 8 O at 2.32 to 2.72 Å. At a charge of +1 the defect has the localised hole. 78% of its orbital is on one Co. The Co's 6 bonds to O, of 1.91 to 1.97 Å, shorten by between 0.02 and 0.07 Å.", "These energies put the crystal 9 meV per atom above its competing phases of other formulas, which is within the functional's error, so it is taken as level with them, which narrows the chemical potentials' range or fixes them.", "The following capture's numbers are only for information, and aren't settled, since the energy of one of its two charges isn't. At a charge of +1 the defect can capture an electron from the conduction-band bottom, which frees 3.86 eV. The atoms then move, by 1.6 amu^½ Å in mass-weighted distance, and give 0.61 eV to phonons, so the emission peaks at 3.26 eV. Of that relaxation, 0.23 eV is the correction for the cell's size, mostly for the ions' polarisation beyond it. The motion and its forces are only those within the cell. By the forces that set off that motion, the phonons' mean energy is 76 meV, and so the Huang–Rhys factor is 8.0. That makes the band 0.51 eV wide at half its height in the cold, and 0.53 eV at 300 K. The two states' parabolas cross 4.4 eV up, which is the classical barrier to capture without light. Any error in HSE06's gap passes into these energies.", "A hole traps itself beside it by 0.44 eV, and in the perfect crystal by 0.42 eV, both by VASP, so the defect hardly binds it, and the energy and levels at a charge of +1 aren't counted.", "These numbers aren't settled, and are only for information. With the Fermi level at the valence-band top, the formation energy came out at 0.57 eV at a charge of +1. A localised carrier's energy is from an orbital of the distorted cell without it, and moves with its band edge from r²SCAN to HSE06. Counted from the valence-band top, the runs put the level (+1/0) at 0.44 eV.", "An electron that might trap itself beside it wasn't sought. Only the nearest neighbours are listed, so longer bonds may be left out. The host's Co may turn high-spin beside a defect, which wasn't sought, so lower states may have been missed. HSE06 may make the gap of a non-magnetic compound of Co far too wide, as it does pyrite's by over 1 eV, so levels may lie nearer one edge or both than is given. The edges' error also passes into the formation energies of charged states, and of those with a shallow or localised carrier."]}, "run_times": {"this_property": ["Our DFT code, r²SCAN single point (20 atoms, 36 k-points): 12 s on 4 vCPUs (Intel Xeon).", "Our DFT code, HSE06 single point with band energies (20 atoms, 54 k-points, bands at 3 k-points): 1.9 min on 16 vCPUs (AMD EPYC).", "Our DFT code, r²SCAN single point with band energies (20 atoms, 90 k-points, bands at 4 k-points): 24 s on 4 vCPUs (Intel Xeon).", "Our DFT code, r²SCAN DFPT Γ-point phonons, permittivity and Born charges with their ground state (20 atoms, 72 k-points, 288-point k-mesh for the field's response in a reduced basis): 17 min on 16 vCPUs (Intel Xeon).", "pydefect, finite-size charge corrections, 22 runs: 2 to 5 s each on 4 vCPUs (AMD EPYC), summing to 66 s.", "Our DFT code, r²SCAN single point, 3 runs (80 atoms, 1 k-point): 28 to 30 s each on 16 vCPUs (Intel Xeon), summing to 86 s.", "Our DFT code, r²SCAN single point with band energies (20 atoms, 90 k-points, bands at 14 k-points): 24 s on 16 vCPUs (Intel Xeon).", "Its runs, timed or not, include those on the perfect crystal, and any on an element, but not those behind its hull of competing phases."]}}